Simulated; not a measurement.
{"title": "The residual resistivity of amorphous Ni72Al18N10", "composition, at.%": {"Ni": 72.1, "Al": 17.9, "N": 10.0}, "series": ["The residual resistivity of amorphous Ni–Al–N with Ni:Al about 4:1", "The residual resistivity of amorphous Ni–Al–N with about 10 at.% N"], "method": "The Kubo–Greenwood formula, summed by our own script on the levels and velocities of plane-wave PAW DFT in VASP 6.6.1, in PBEsol, r²SCAN and LDA, all on structures that PBEsol relaxed at 520 eV on 2×2×2 k-points. Each method has one self-consistent run on each cell, on 8 other inequivalent k-points, at 400 eV, with a Gaussian smearing of 0.1 eV and the PBE PAW datasets N, Al and Ni. The moments are collinear and began parallel, but were free to turn over, and no other magnetic order was tried. Each spin's resistivity is fitted alone, and the two are combined in parallel, as if no spin flipped. PBEsol comes first, since r²SCAN tends to overestimate metals' moments. Since weak moments are easily lost, each run's charge first settled without spin, and moments of 0.4 μB on each Ni then had 20 steps of plain mixing, before Pulay's. The atoms' relaxation lacked that care, and may have had smaller moments or none. A periodic cell conducts perfectly by itself, so each one's conductivity, as a mean over directions, was summed with an added scattering rate η of 0.1 to 0.5 eV (a Lorentzian's half width), and fitted to 1/(ρ + aη) + cη. The result is the cells' mean ρ, and the extrapolation is our own. The atoms are at rest, so it leaves out phonons, as well as grain boundaries, surfaces, spin–orbit coupling and localisation beyond the cell.", "structures found by": "Three glasses of 140 atoms in a cube were quenched on the learned potential PET-MAD-XS, which has no spin, with every mass set to 40 u. Each random packing was held at 4200 K for 4 ps, cooled to 1260 K at a fixed volume, in 5 or 20 ps, and then further at zero pressure. The learned potential PET-MAD relaxed its atoms, and PBEsol then relaxed those and its volume. That is a far faster quench than any real one, and a deposited film may be less dense, differently ordered, partly crystalline or of several phases.", "our tests": "We haven't tested the size of the glass's cell, or the speed of its quench.", "lab check": "This method missed its lab check on glasses. r²SCAN (or PBEsol, for one with moments) was off by a factor of 1.5 on average, where our limit for passing is 1.35, against the measured resistivities of 14 amorphous alloys of transition metals with Si, Al or N. It was too low for 12 of them, and sevenfold too low for the richest in Si. It also put two of Ti with Si in the wrong order, among three pairs that differ only in composition. All were of two elements, only one had N, and none had Cu, Ru, Rh, Ir, B, C, O or two transition metals.", "doubts": ["Its moments began parallel, and its electrons' spins never flip. Unaligned moments or spin–orbit coupling could raise the value. r²SCAN tends to overestimate metals' moments."], "results": {"PBEsol": {"the residual resistivity, in µΩ·cm": 125, "the same from each cell alone, µΩ·cm": [130, 121, 124], "the same from η of 0.2 to 0.6 eV, µΩ·cm": 127, "the same for each spin alone, along the starting moments and against them, as a mean over the cells with spin, µΩ·cm": [250, 250], "states at the Fermi level, per eV and atom": 0.78, "mean and largest size of an atom's moment, μB": [0.0, 0.03], "each cell's net moment and the sum of its atoms' moments' sizes, μB": [[0.1, 0.1], [0.1, 0.1], [0.0, 0.0]]}, "r²SCAN": {"the residual resistivity, in µΩ·cm": 131, "the same from each cell alone, µΩ·cm": [137, 126, 131], "the same from η of 0.2 to 0.6 eV, µΩ·cm": 132, "the same for each spin alone, along the starting moments and against them, as a mean over the cells with spin, µΩ·cm": [260, 260], "states at the Fermi level, per eV and atom": 0.72, "mean and largest size of an atom's moment, μB": [0.07, 0.56], "each cell's net moment and the sum of its atoms' moments' sizes, μB": [[8.0, 8.4], [9.8, 10.0], [9.5, 9.8]]}, "LDA": {"the residual resistivity, in µΩ·cm": 125, "the same from each cell alone, µΩ·cm": [130, 120, 123], "the same from η of 0.2 to 0.6 eV, µΩ·cm": 126, "the same for each spin alone, along the starting moments and against them, as a mean over the cells with spin, µΩ·cm": [250, 250], "states at the Fermi level, per eV and atom": 0.78, "mean and largest size of an atom's moment, μB": [0.0, 0.0], "each cell's net moment and the sum of its atoms' moments' sizes, μB": [[0.0, 0.0], [0.0, 0.0], [0.0, 0.0]]}}, "the methods' range, as % of their mean": 5, "the relaxed cells, in PBEsol": {"density, g/cm³": 7.47, "shortest and typical distance from an atom of the first element to the nearest of the second, Å": {"N–N": [2.81, 3.39], "N–Al": [1.88, 3.08], "N–Ni": [1.77, 1.83], "Al–Al": [2.58, 2.9], "Al–Ni": [2.23, 2.35], "Ni–Ni": [2.25, 2.38]}}, "the first cell": {"vectors, Å": [[11.477, 0.0, 0.0], [0.0, 11.477, 0.0], [0.0, 0.0, 11.477]], "atoms, Å": [["N", 0.15, 2.27, 8.0], ["N", 0.28, 5.21, 6.11], ["N", 9.53, 7.69, 4.45], ["N", 3.86, 10.98, 2.57], ["N", 5.09, 6.45, 0.96], ["N", 3.37, 2.6, 7.07], ["N", 10.87, 10.93, 10.28], ["N", 1.23, 8.9, 7.78], ["N", 9.2, 7.98, 10.69], ["N", 5.76, 0.38, 8.83], ["N", 4.07, 3.41, 10.87], ["N", 2.18, 8.17, 4.12], ["N", 11.09, 5.29, 9.44], ["N", 6.67, 3.72, 6.39], ["Al", 2.46, 11.47, 8.93], ["Al", 5.94, 6.42, 4.37], ["Al", 0.6, 3.39, 0.57], ["Al", 6.9, 9.43, 2.09], ["Al", 6.72, 1.79, 9.84], ["Al", 4.13, 2.94, 3.09], ["Al", 2.29, 5.72, 1.64], ["Al", 1.21, 5.83, 10.46], ["Al", 1.04, 1.9, 4.39], ["Al", 3.11, 6.86, 7.42], ["Al", 9.17, 5.8, 1.76], ["Al", 10.98, 8.16, 7.63], ["Al", 8.53, 2.68, 3.13], ["Al", 6.09, 10.53, 5.88], ["Al", 8.77, 0.66, 8.41], ["Al", 5.59, 9.02, 10.92], ["Al", 2.87, 0.2, 0.24], ["Al", 10.63, 10.77, 5.19], ["Al", 6.82, 8.1, 8.35], ["Al", 7.05, 4.38, 1.0], ["Al", 1.63, 8.86, 0.0], ["Al", 3.51, 10.58, 5.95], ["Al", 9.4, 4.71, 8.79], ["Al", 10.17, 1.21, 1.08], ["Al", 11.27, 9.19, 1.79], ["Ni", 1.76, 7.78, 9.3], ["Ni", 5.37, 11.13, 3.67], ["Ni", 3.46, 9.53, 3.73], ["Ni", 3.42, 5.15, 3.83], ["Ni", 4.85, 0.81, 1.6], ["Ni", 10.24, 2.48, 5.05], ["Ni", 8.34, 6.38, 10.94], ["Ni", 3.04, 4.35, 7.8], ["Ni", 10.59, 7.09, 3.11], ["Ni", 5.15, 10.23, 8.1], ["Ni", 5.19, 5.89, 8.09], ["Ni", 7.21, 8.0, 5.93], ["Ni", 3.07, 3.33, 5.34], ["Ni", 3.35, 9.65, 10.21], ["Ni", 4.12, 9.76, 1.18], ["Ni", 9.86, 2.62, 7.57], ["Ni", 10.28, 10.54, 7.5], ["Ni", 4.11, 5.01, 0.25], ["Ni", 5.8, 6.48, 10.62], ["Ni", 3.08, 2.68, 0.86], ["Ni", 7.92, 7.68, 3.41], ["Ni", 0.7, 3.48, 6.7], ["Ni", 6.93, 5.49, 6.52], ["Ni", 1.88, 3.56, 2.78], ["Ni", 4.45, 5.43, 5.97], ["Ni", 5.79, 3.79, 4.72], ["Ni", 8.86, 0.75, 6.05], ["Ni", 8.16, 3.48, 5.47], ["Ni", 6.66, 0.93, 7.26], ["Ni", 8.66, 6.21, 5.09], ["Ni", 3.16, 0.87, 3.61], ["Ni", 1.39, 6.51, 3.71], ["Ni", 10.0, 4.74, 6.37], ["Ni", 9.31, 0.58, 3.63], ["Ni", 0.59, 9.01, 3.96], ["Ni", 4.67, 7.56, 2.38], ["Ni", 3.4, 5.95, 9.61], ["Ni", 9.47, 8.75, 5.91], ["Ni", 0.43, 11.07, 0.28], ["Ni", 0.01, 1.09, 6.55], ["Ni", 9.74, 4.57, 3.81], ["Ni", 8.88, 6.85, 7.49], ["Ni", 5.53, 2.68, 0.22], ["Ni", 10.51, 5.05, 11.22], ["Ni", 6.86, 6.9, 1.39], ["Ni", 4.95, 8.32, 6.59], ["Ni", 2.04, 5.6, 5.83], ["Ni", 5.26, 5.1, 2.38], ["Ni", 1.27, 1.38, 1.78], ["Ni", 7.52, 3.26, 7.97], ["Ni", 11.07, 6.84, 5.54], ["Ni", 7.14, 10.61, 9.4], ["Ni", 10.96, 2.7, 2.76], ["Ni", 9.13, 11.36, 10.7], ["Ni", 4.3, 1.1, 7.87], ["Ni", 1.98, 2.22, 8.38], ["Ni", 0.2, 7.02, 0.82], ["Ni", 3.73, 1.83, 10.08], ["Ni", 11.17, 0.81, 9.08], ["Ni", 2.23, 8.09, 2.16], ["Ni", 0.44, 4.35, 4.47], ["Ni", 1.97, 10.57, 2.17], ["Ni", 7.96, 10.09, 7.16], ["Ni", 7.01, 1.32, 4.66], ["Ni", 7.72, 3.94, 10.4], ["Ni", 11.45, 5.02, 2.15], ["Ni", 9.06, 10.58, 1.54], ["Ni", 4.79, 1.32, 5.42], ["Ni", 0.11, 3.45, 9.45], ["Ni", 7.48, 4.92, 3.3], ["Ni", 5.12, 3.27, 7.13], ["Ni", 5.75, 8.78, 4.2], ["Ni", 4.96, 11.38, 10.47], ["Ni", 0.51, 5.87, 7.85], ["Ni", 9.37, 2.32, 10.13], ["Ni", 3.02, 9.28, 7.86], ["Ni", 0.64, 9.95, 9.31], ["Ni", 4.55, 7.95, 9.07], ["Ni", 9.68, 9.35, 3.52], ["Ni", 7.86, 9.13, 11.16], ["Ni", 11.29, 11.29, 2.84], ["Ni", 1.47, 11.06, 4.68], ["Ni", 2.4, 3.82, 10.23], ["Ni", 7.29, 5.7, 8.91], ["Ni", 9.05, 8.92, 9.01], ["Ni", 2.43, 1.18, 6.24], ["Ni", 10.54, 9.22, 11.0], ["Ni", 7.77, 10.37, 4.35], ["Ni", 6.82, 11.13, 0.34], ["Ni", 3.67, 7.35, 4.78], ["Ni", 1.19, 10.58, 6.97], ["Ni", 5.3, 4.05, 9.59], ["Ni", 6.32, 2.68, 2.52], ["Ni", 9.42, 3.52, 1.02], ["Ni", 9.2, 8.04, 1.21], ["Ni", 10.52, 7.05, 9.73], ["Ni", 7.79, 1.86, 0.59], ["Ni", 1.31, 1.62, 10.7], ["Ni", 3.66, 7.47, 0.07], ["Ni", 1.72, 8.29, 5.99], ["Ni", 7.26, 0.47, 2.47]]}, "notes_on_the_results": {"doubts": ["A glass began to crystallise in its first quench, and was cooled again faster."]}, "run_times": ["melting and quenching, on the learned potential PET-MAD-XS, 3 runs (140 atoms): 873 to 1,108 s each on 4 vCPUs (Intel Xeon).", "relaxations with the learned potential PET-MAD, and not DFT, 3 runs (140 atoms): 25 to 53 s each on 4 vCPUs (Intel Xeon).", "PBEsol test for moments, in VASP, 3 runs (140 atoms): 854 to 1,300 s each on 32 vCPUs (AMD EPYC, Intel Xeon).", "PBEsol relaxation, in VASP, 5 runs (140 atoms): 473 to 3,157 s each on 32 vCPUs (AMD EPYC, Intel Xeon).", "r²SCAN single point with optical matrix elements, in VASP, 3 runs (140 atoms): 3,997 to 5,476 s each on 32 vCPUs (AMD EPYC).", "PBEsol single point with optical matrix elements, in VASP, 3 runs (140 atoms): 1,852 to 3,377 s each on 32 vCPUs (AMD EPYC).", "LDA single point with optical matrix elements, in VASP, 3 runs (140 atoms): 1,609 to 3,366 s each on 32 vCPUs (AMD EPYC, Intel Xeon)."]}